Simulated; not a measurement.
{"formula": "C16H13FN2O2", "space_group": "P-1", "property": "refractive index and optical absorption", "method": {"name": "r²SCAN+rVV10 by independent particles, moved to HSE06's gap, without excitons, local fields, phonons or spin–orbit coupling", "program": "dft", "known_error": "In our tests on three crystals of molecules or rare-gas atoms the refractive index was 6 to 9% too high, partly because their relaxed cells are denser than the measured ones."}, "notes": ["Local fields, which are strong in a molecule or a molecular ion, would lower the index most along its bonds, and can halve the birefringence, though they hardly changed a carbonate's.", "The onsets rest on HSE06's gap, which is too narrow in such crystals, and leave out excitons, which lower a real edge and so take back much of that error, or reverse it. In our two tests, that gap lay 0.3 and 0.4 eV above the measured edge of absorption.", "Coordinates of k are in the reciprocal axes of the conventional cell.", "The remaining notes are on the crystal's structure and ground state.", "In a crystal of molecules, the gap in r²SCAN+rVV10 was typically 35 to 45% narrower than by G₀W₀ in our tests."], "structure": {"cell": {"a": 8.599, "b": 8.771, "c": 9.615, "alpha": 71.21, "beta": 74.67, "gamma": 75.36}, "sites": [["C", "2i", 0.0119, 0.0471, 0.2211], ["C", "2i", 0.0266, 0.284, 0.9456], ["C", "2i", 0.0887, 0.6613, 0.5442], ["C", "2i", 0.0962, 0.691, 0.9328], ["C", "2i", 0.1049, 0.8094, 0.7948], ["C", "2i", 0.134, 0.0267, 0.0983], ["C", "2i", 0.1448, 0.1412, 0.9602], ["C", "2i", 0.2201, 0.6397, 0.612], ["C", "2i", 0.2391, 0.7801, 0.6616], ["C", "2i", 0.3202, 0.4888, 0.6419], ["C", "2i", 0.3146, 0.3252, 0.1677], ["C", "2i", 0.3444, 0.4577, 0.2236], ["C", "2i", 0.3549, 0.1562, 0.2745], ["C", "2i", 0.4062, 0.7435, 0.6982], ["C", "2i", 0.4752, 0.8798, 0.6954], ["C", "2i", 0.497, 0.5909, 0.7257], ["H", "2i", 0.0066, 0.9508, 0.3256], ["H", "2i", 0.0307, 0.3757, 0.8381], ["H", "2i", 0.1863, 0.5782, 0.9448], ["H", "2i", 0.187, 0.3492, 0.1561], ["H", "2i", 0.2067, 0.3496, 0.5789], ["H", "2i", 0.2401, 0.1166, 0.8668], ["H", "2i", 0.2302, 0.8931, 0.57], ["H", "2i", 0.2458, 0.4817, 0.3173], ["H", "2i", 0.2703, 0.1493, 0.3833], ["H", "2i", 0.344, 0.5752, 0.1373], ["H", "2i", 0.3425, 0.0584, 0.2337], ["H", "2i", 0.3867, 0.2477, 0.64], ["H", "2i", 0.3913, 0.3276, 0.0562], ["O", "2i", 0.3984, 0.0211, 0.6619], ["O", "2i", 0.4506, 0.4613, 0.7085], ["N", "2i", 0.0224, 0.3166, 0.512], ["N", "2i", 0.3079, 0.3552, 0.612], ["F", "2i", 0.2485, 0.8874, 0.115]], "relaxed_in": "r²SCAN+rVV10", "starting_structure": "a measured one from the Crystallography Open Database"}, "values": {"refractive_index_at_long_wavelengths": 1.75, "electronic_permittivity": 3.08, "refractive_index_at_589_nm": 1.8, "refractive_index_at_589_nm_by_polarisation": {"at 49° from c": 1.68, "at 41° from c": 1.71, "at 44° from b": 2.0}, "birefringence_at_long_wavelengths": 0.271, "birefringence_at_589_nm": 0.317, "abbe_number": 20, "onset_of_direct_absorption_at_1_per_μm_eV": 3.57, "onset_above_band_gap_eV": 0.1, "onset_of_direct_absorption_at_10_per_μm_eV": 4.44, "direct_absorption_at_589_nm_per_μm": 0, "efficiency_of_an_ideal_solar_cell_0.5_μm_thick_by_direct_absorption_percent": 1.0}, "ground_state": {"method": "r²SCAN+rVV10", "program": "dft", "energy_above_hull_meV_per_atom": 260, "magnetic_order": "none"}, "notes_on_the_results": {"notes": ["Every transition is moved up by 0.87 eV, which makes the least direct gap 3.53 eV, as in HSE06. The band gap in HSE06 is 3.47 eV, and without phonons nothing is absorbed between the two.", "The transition across r²SCAN+rVV10's least direct gap, at the zone-boundary point k = (0, 0.5, 0.5), is forbidden or nearly so: its Kane energy 2|p|²/m is under 0.01 eV. The first transition at that point whose mean Kane energy is 1 eV or more lies 1.20 eV higher.", "Some polarisation reaches 1 per μm at 3.54 eV, and each has done so by 4.42 eV. But they don't all reach it at once until 4.65 eV.", "Up to 11 eV, the mean ε₂, smoothed by 0.1 eV, has peaks of 0.55 at 3.9 eV, 2.8 at 4.9 eV, 2.6 at 6.3 eV and 2.0 at 8.6 eV.", "The remaining notes are on the crystal's structure and ground state.", "Its volume ends 7% smaller than in the measured structure from which it began. The calculation leaves out thermal and zero-point expansion."]}, "run_times": {"this_property": ["HSE06 single point with band energies (68 atoms, 18 k-points, bands at 7 k-points): 36 s on 32 vCPUs (Intel Xeon).", "r²SCAN+rVV10 single point with independent-particle optics (68 atoms, 36 k-points, 266 bands, k·p interpolation between the k-points): 2.2 min on 16 vCPUs (Intel Xeon).", "r²SCAN+rVV10 single point with independent-particle optics (68 atoms, 36 k-points, 1 k-point for the optics, 94 empty bands): 29 s on 16 vCPUs (AMD EPYC).", "Together these used 62 vCPU-minutes."]}}